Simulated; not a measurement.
{"formula": "Sc2CoNiGa4", "space_group": "Amm2", "property": "electric field gradients and quadrupole couplings", "method": {"name": "r²SCAN", "program": "our DFT code", "known_error": "In our tests on 74 crystals, 83 quadrupole couplings of various elements lay typically 10% from the measured ones, and within 25% four times in five, though small ones can be far off."}, "notes": ["The gradients are for atoms at rest. Vzz is the tensor's principal value of largest size. A coupling is the size of eQVzz/h, for the isotope's tabulated quadrupole moment Q (Stone, IAEA, INDC(NDS)-0833, 2021). A site's number counts its element's sites in the structure's order.", "The gradient at Ni is less sure than the known error says. In our repeats of gradients over 0.3 × 10²¹ V/m² that passed our other checks, our DFT code's and VASP's sizes differed by over a quarter at 17 of 48 sites of Ni and 12 of 44 of Ir, against 4% of all others.", "The remaining notes are on the crystal's structure and ground state.", "r²SCAN puts the magnetic metals Cr, Fe and Co too low in energy beside many of their compounds, so one that has been made can seem unstable, most of all where that element is among its competing phases."], "caution": "Some of these results are doubtful; see the notes after them.", "structure": {"cell": {"a": 6.471, "b": 3.992, "c": 9.467}, "sites": [["Sc", "2a", 0, 0, 0], ["Sc", "2b", 0.5, 0, 0.1456], ["Co", "2a", 0, 0, 0.2783], ["Ni", "2b", 0.5, 0, 0.8642], ["Ga", "4c", 0.1987, 0, 0.712], ["Ga", "4c", 0.3005, 0, 0.4308]], "relaxed_in": "r²SCAN", "starting_structure": "a calculated one from the Open Quantum Materials Database"}, "values": {"sites": {"Sc1": {"Vzz_1e21_V_per_m2": -3.28, "asymmetry": 0.61, "isotope": "45Sc", "quadrupole_coupling_size_MHz": 17.4, "highest_NQR_line_MHz": 3.59}, "Sc2": {"Vzz_1e21_V_per_m2": -2.19, "asymmetry": 0.7, "isotope": "45Sc", "quadrupole_coupling_size_MHz": 11.6, "highest_NQR_line_MHz": 2.37}, "Co": {"Vzz_1e21_V_per_m2": 2.5, "asymmetry": 0.41, "isotope": "59Co", "quadrupole_coupling_size_MHz": 25.4, "highest_NQR_line_MHz": 5.35}, "Ni": {"Vzz_1e21_V_per_m2": 2.39, "asymmetry": 0.43, "isotope": "61Ni", "quadrupole_coupling_size_MHz": 9.35, "highest_NQR_line_MHz": 4.81}, "Ga1": {"Vzz_1e21_V_per_m2": 6.36, "asymmetry": 0.24, "Vzz_axis": "at 48° to its shortest bond (to Ni)", "isotope": "69Ga", "quadrupole_coupling_size_MHz": 26.3, "highest_NQR_line_MHz": 13.3}, "Ga2": {"Vzz_1e21_V_per_m2": 5.35, "asymmetry": 0.37, "Vzz_axis": "at 58° to its shortest bond (to Co)", "isotope": "69Ga", "quadrupole_coupling_size_MHz": 22.1, "highest_NQR_line_MHz": 11.3}}}, "ground_state": {"method": "r²SCAN", "program": "our DFT code", "energy_above_hull_meV_per_atom": 11, "magnetic_order": "none"}, "notes_on_the_results": {"notes": ["By Löwdin's projections, Ga1's p orbital along the axis of Vzz holds 0.76 electrons, and the two across it 0.87 each on average; Ga2's p orbital along the axis of Vzz holds 0.77 electrons, and the two across it 0.88 each on average. These counts move charge from anions to cations, so they compare only between sites with like neighbours, and to about 0.03 electron. In our tests an imbalance of under 0.2 electron followed the gradient poorly.", "At Sc1, Sc2, Co and Ni, a coarser mesh of k-points may change the gradient by up to a quarter, or by 0.04 × 10²¹ V/m² where it is small."]}, "run_times": {"this_property": ["Our DFT code, r²SCAN single point with electric field gradients, 2 runs (8 atoms): 40 s (1,470 k-points) and 45 s (3,240 k-points) on 16 vCPUs (AMD EPYC).", "Our DFT code, r²SCAN single point (8 atoms, 800 k-points): 73 s on 4 vCPUs (AMD EPYC).", "Together these used 28 vCPU-minutes."]}}